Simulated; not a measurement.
{"property": "XPS core-level shifts at a defect", "host": "fluorite CaF₂", "formula": "CaF2", "space_group": "Fm-3m", "defect": "a vacancy of Ca next to a vacancy of F", "symbol": "v_Ca–v_F(-1)", "charge": -1, "series": ["Core-level shifts of the host's atoms around native defects in fluorite CaF₂"], "method": "Every value is calculated by DFT, and not measured, in the plane-wave PAW program VASP 6.6.1. The cell has 120 sites, on a lattice from r²SCAN in our DFT code, with one mean-value k-point, a cutoff of 410 eV and the PAW files Ca_sv and F. The start is the lowest state of this charge in an earlier search of many sites, shapes and spins, in r²SCAN and HSE06. Its relaxation is in the meta-GGA r²SCAN, as a closed shell. That state's bonds, charges and core levels are used to choose at most three atoms, within 5.5 Å of the defect. On that structure, r²SCAN, the screened hybrid HSE06 and the GGA PBEsol give each one's binding energy as the difference of two total energies (ΔSCF), without and with a whole core hole. Its electron leaves the cell, the valence electrons relax, and the atoms and the other core electrons are held. The hole has no spin, and there is no spin–orbit coupling. Such an energy holds a constant of the PAW file, so only its shift is given, from a reference in the same supercell. Our own code aligns each cell with the perfect one by its far atoms' core levels, and takes out the potential of a charged defect's images, as Kumagai and Oba's point charges (Phys. Rev. B 89, 195205) in the crystal's calculated static permittivity. Bader charges are from critic2, with the smooth valence density summed in the whole density's basins, so they can differ from all-electron ones. The warm-ups start from neutral atoms' density, which in a charged cell draws a harmless warning from VASP's mixer (BRMIX).", "definitions": "A positive shift is to a higher binding energy. It's that between two peaks of one sample, with one Fermi level, in the limit of few defects. A defect that moves the Fermi level also moves all the peaks together, which isn't counted. A charged defect's own potential is counted, with no screening by free carriers or by a nearby defect of the other sign. The initial-state part is from the Kohn–Sham core level in the ground state, and the screening part is the rest, which is negative where the electrons screen the hole better than at the reference. The final state is the one that an SCF with a closed shell reached, and there are no satellites, widths or intensities. Few atoms lie beside a dilute defect, so a shift doesn't show that its peak could be seen. A small v is a vacancy.", "lab_check": "This method missed its lab check, whose mark was a mean miss of 25%. On 36 shifts of a host's atom with one or two known bonds changed, r²SCAN's mean miss was 0.63 eV, or 56% of the measured shifts' mean size (59% in HSE06 and 52% in PBEsol). Of the 34 that were measured at 0.3 eV or more, it gave 33 the right sign and 1 almost no shift, but it gave the smaller shift of Si–H in silicon the wrong sign. All are lines of O, C, Si, Ge or As, so no metal's line was checked, and none was measured at a lone defect in a bulk crystal. They are of the same bond at a surface, at an interface or in a film, where its strain, screening and charge differ. Our shift was too large in 13 of the 14 where our defect was charged (mostly O–H), and too small in 15 of the 22 where it was neutral. On 6 shifts between two forms of a guest, mostly in heavily doped or implanted samples, r²SCAN's mean miss was 2.55 eV (89%), with every sign right. Most of that miss is from two shifts in SiO₂ between forms of opposite charge, which it made about 2.5 times too large.", "known_error": "In our tests in r²SCAN, a cell about twice as large moved 35 shifts at 16 charged defects by a mean 0.02 eV (1.5% of their mean size) and at most 0.08, and 12 shifts at 6 neutral ones by a mean 0.04 eV (6%) and at most 0.15, at a deep defect in silicon. A cutoff of 600 eV with harder PAW files for the light elements moved 20 shifts by a mean 0.01 eV (0.7%). Like atoms' core levels in the perfect cells differ by up to 0.04 eV, and mostly by under 0.01, so a shift of under 0.1 eV means little. Searching 61 defects again, with three times the random moves, found a lower state at 7 of their 183 stable charges (4%).", "lines": [{"line": "Ca 2p", "atom": "Ca5", "which": "the Ca whose bonds the defect changes most, or one of several such, which is on or near a site of its own, 2.5 Å from the nearest part of the defect", "neighbours_in_r²SCAN": "7 F at 2.22 to 2.35 Å", "Bader_charge_in_r²SCAN_e": 1.67, "against": "the line of Ca in the perfect crystal", "shift_eV": {"r²SCAN": -0.46, "HSE06": -0.45, "PBEsol": -0.45}, "agreement_between_methods": "The three methods agree on the sign. They span 0.01 eV, or 2% of their mean size.", "parts_in_r²SCAN_eV": {"initial_state": -0.45, "screening": -0.01}, "alignment_and_images_included_in_r²SCAN_eV": -0.6, "reference_sites_in_r²SCAN": [{"neighbours": "8 F at 2.35 Å", "Bader_charge_e": 1.69}]}, {"line": "F 1s", "atom": "F13", "which": "the F whose bonds the defect changes most, or one of several such, which is on or near a site of its own, 2.6 Å from the nearest part of the defect", "neighbours_in_r²SCAN": "3 Ca at 2.24 to 2.25 Å", "Bader_charge_in_r²SCAN_e": -0.83, "against": "the line of F in the perfect crystal", "shift_eV": {"r²SCAN": -1.26, "HSE06": -1.28, "PBEsol": -1.2}, "agreement_between_methods": "The three methods agree on the sign. They span 0.08 eV, or 6% of their mean size.", "parts_in_r²SCAN_eV": {"initial_state": -1.3, "screening": 0.04}, "alignment_and_images_included_in_r²SCAN_eV": -0.59, "reference_sites_in_r²SCAN": [{"neighbours": "4 Ca at 2.35 Å", "Bader_charge_e": -0.85}]}, {"line": "Ca 2p", "atom": "Ca17", "which": "of the Ca at and around the defect, the one with the largest initial-state shift, which is on or near a site of its own, 3.8 Å from the nearest part of the defect", "neighbours_in_r²SCAN": "8 F at 2.25 to 2.42 Å", "Bader_charge_in_r²SCAN_e": 1.69, "against": "the line of Ca in the perfect crystal", "shift_eV": {"r²SCAN": -0.71, "HSE06": -0.72, "PBEsol": -0.69}, "agreement_between_methods": "The three methods agree on the sign. They span 0.03 eV, or 4% of their mean size.", "parts_in_r²SCAN_eV": {"initial_state": -0.71, "screening": 0.0}, "alignment_and_images_included_in_r²SCAN_eV": -0.56, "reference_sites_in_r²SCAN": [{"neighbours": "8 F at 2.35 Å", "Bader_charge_e": 1.69}]}], "structure_in_r²SCAN": {"shape": "A 4-fold site of F is empty. An 8-fold site of Ca is empty. The two empty sites are 2.35 Å apart.", "largest_force_eV_per_Å": 0.04, "triplet_above_the_closed_shell_at_this_structure_and_k_point_eV": 7.78, "nearest_and_most_shifted_atoms": {"columns": "atom, x, y and z (Å from the defect's middle), Bader charge (e), and initial-state shift (eV; Ca 2p and F 1s) from its own site in the perfect crystal, or for one of the defect's own atoms from its reference", "rows": ["F1 -0.680 -3.124 -0.677 -0.85 -0.13", "F2 -0.679 -0.677 -3.127 -0.85 -0.13", "F3 -3.151 -0.670 -0.671 -0.85 -0.14", "F4 2.063 -0.796 -0.795 -0.83 -1.01", "Ca5 -2.104 -2.092 0.819 +1.67 -0.45", "Ca6 -2.105 0.819 -2.093 +1.67 -0.44", "Ca7 0.824 -2.100 -2.100 +1.67 -0.45", "F8 -0.804 -0.795 2.072 -0.83 -1.02", "F9 -0.805 2.072 -0.797 -0.83 -1.02", "F10 -0.805 2.173 2.174 -0.83 -1.27", "F11 2.174 2.194 -0.804 -0.83 -1.23", "F12 2.177 -0.805 2.196 -0.83 -1.24", "F13 2.198 2.172 2.172 -0.83 -1.30", "Ca14 3.353 0.684 -1.983 +1.69 -0.57", "Ca15 3.355 -1.984 0.685 +1.69 -0.57", "Ca16 -1.989 3.359 0.677 +1.69 -0.60", "Ca17 0.700 3.357 3.356 +1.69 -0.71"]}, "primitive_cell_Å": ["2.7193 -2.7193 0.0000", "-2.7193 0.0000 -2.7193", "2.7193 2.7193 0.0000"], "supercell_matrix": [[-4, -3, -1], [-2, 2, 1], [-2, -3, -4]], "nearest_image_Å": 12.8}, "run_times": ["r²SCAN relaxation in VASP, with core levels and a triplet's single point (118 atoms): 939 s on 16 vCPUs (AMD EPYC).", "r²SCAN relaxation of the perfect cell in VASP, with core levels (120 atoms): 213 s on 16 vCPUs (AMD EPYC).", "r²SCAN single point in VASP, and its Bader charges in critic2, 2 runs (118 to 120 atoms): 225 to 227 s each on 16 vCPUs (AMD EPYC, Intel Xeon).", "r²SCAN single points without a core hole and with each, in VASP, from a semilocal warm-up, 3 runs (118 to 120 atoms): 444 to 763 s each on 16 vCPUs (AMD EPYC, Intel Xeon).", "HSE06 single point without a core hole, in VASP, from a semilocal warm-up, 2 runs (118 to 120 atoms): 795 to 981 s each on 16 vCPUs (AMD EPYC, Intel Xeon).", "HSE06 single point with a core hole, in VASP, from a semilocal warm-up, 5 runs (118 to 120 atoms): 547 to 835 s each on 16 vCPUs (AMD EPYC, Intel Xeon).", "PBEsol single points without a core hole and with each, in VASP, from a semilocal warm-up, 3 runs (118 to 120 atoms): 162 to 1,614 s each on 16 vCPUs (AMD EPYC, Intel Xeon).", "PBEsol single point without a core hole, in VASP, from a semilocal warm-up (120 atoms): 163 s on 16 vCPUs (AMD EPYC)."]}